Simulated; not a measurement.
{"formula": "KTeS3", "space_group": "P-1", "property": "band gap", "method": {"name": "HSE06, without phonons or spin–orbit coupling, but for the values that name the coupling", "program": "dft", "known_error": "In our tests on 150 semiconductors to which it gave 1 to 4 eV, HSE06 missed the measured gap by 0.3 eV on average, and was up to about 1 eV too narrow in ionic ones."}, "notes": ["HSE06's band edges were sought on its k-mesh, at points where the ground state's bands lie at or near their edges, and where its own levels pointed to a narrower gap. So a place that symmetry doesn't fix is usually taken from those bands, and is only rough.", "The change that spin–orbit coupling makes to the gap is from HSE06 made self-consistent with it.", "Coordinates of k are in the reciprocal axes of the conventional cell."], "caution": "The crystal's structure or ground state is in some doubt; see the notes after the results.", "values": {"band_gap_eV": 2.11, "gap_type": "indirect", "valence_top_at": "near k = (0.11, −0.48, 0.4)", "conduction_bottom_at": "near k = (0.6, 0.51, −0.24)", "least_direct_gap_eV": 2.19, "least_direct_gap_at": "near k = (0.24, 0.5, −0.64)", "band_gap_with_spin_orbit_eV": 2.09, "least_direct_gap_with_spin_orbit_eV": 2.16}, "structure": {"cell": {"a": 6.737, "b": 6.191, "c": 8.071, "alpha": 113.75, "beta": 107.01, "gamma": 67.97}, "sites": [["K", "2i", 0.0662, 0.2985, 0.1766], ["Te", "2i", 0.2866, -0.0037, 0.6247], ["S", "2i", 0.0594, 0.8451, 0.2714], ["S", "2i", 0.3196, 0.3349, 0.5893], ["S", "2i", 0.5086, 0.8567, 1.0419]], "relaxed_in": "r²SCAN+rVV10", "starting_structure": "a calculated one from the Alexandria database"}, "ground_state": {"method": "r²SCAN+rVV10", "program": "dft", "energy_above_hull_meV_per_atom": 17, "band_gap_eV": 1.46, "band_gap_with_spin_orbit_eV": 1.45, "magnetic_order": "none"}, "notes_on_the_results": {"notes": ["The remaining notes are on the crystal's structure and ground state.", "The crystal's relaxation moved far from the starting structure."]}, "run_times": {"this_property": ["HSE06 single point with band energies, 2 runs (10 atoms): 5 s (12 k-points, bands at 3 k-points) and 12 s (60 k-points, bands at 11 k-points) on 16 vCPUs (AMD EPYC).", "HSE06+SOC single point with band energies (10 atoms, 12 k-points, bands at 3 k-points): 85 s on 16 vCPUs (Intel Xeon).", "Together these used 27 vCPU-minutes."]}}